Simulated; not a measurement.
{"fragment": "BH3", "formula": "BH3", "covered_by": "O*, 15 in the cell, or 13.5 a nm²", "face": "Mo(321)", "about": "Part of a network of reactions for the thermal atomic layer deposition of Mo on itself. The slab was cut from the crystal at rev-vdW-DF2's lattice (a = 3.149 Å), and is 8.2 Å thick, with its lowest 45% of atoms held. It has narrow (110) terraces, between close-packed steps. In rev-vdW-DF2's tests of this slab with Cl, CO and an adatom, a finer k-mesh than the energies' moved an energy of adsorption by up to 0.02 eV (0.9%), a wider cell (where the site was the same) by 0.010 eV (0.5%), and more held layers by 0.007 eV (0.4%), where the percentages are of those energies' mean size.", "method": "Plane-wave PAW DFT in our DFT code. rev-vdW-DF2 made the structures and vibrations, from starts that learned potentials proposed, and r²SCAN+rVV10, optB88-vdW and RPBE are single points on those structures. optB88-vdW is close kin to rev-vdW-DF2, so their agreement shows little. RPBE has no dispersion, so it binds large fragments too weakly, to the slab and to each other. A star marks what is adsorbed. Energies are electronic, with no zero-point energy unless they say so. PET-MAD ran with D3 dispersion. The slab is Mo66, with its lowest 30 atoms held, in a cell of 1.11 nm² by 25 Å, with a dipole correction. Its k-mesh is 2×2 shifted for structures and 3×3 for energies, which are extrapolated from a Gaussian smearing of 0.2 eV. Each energy had a search for lower electronic states. rev-vdW-DF2's also tested for a magnet, and the other methods have spin only where it found one. In a bond or a structure the slab's atoms are marked (s) and the layer's (l), and z is from the slab's highest atom under the layer alone. Atoms count as bonded within 1.22 times the sum of their covalent radii plus 0.1 Å, and hollows of different stacking aren't told apart. Wavenumbers are with the slab held still, so by the reduced mass the stretch of a bond to one of its atoms is too low, by up to about half where that atom is much the lighter. The layer is held still too, so the stretch of a heavy atom's bond to one of its light atoms can be several times too low. The layer's copies are spectators, and whatever the equation names is added to them. Every structure has that same count, which stay whole on the slab but are arranged anew, and its energy is taken against the layer alone, as its own search arranged it, which needn't be the lowest way. What is added can squeeze the spectators into the rest of a small cell, which can cost more than on a wide face at this coverage. Only a metal atom that is added, bare or in a complex, may bond to spectators, and not if one of its ligands is their like. Any other bond to one counts as another species, and so as another step. Whether such a layer would form, or last at a process's temperature, isn't tested here.", "the_layer_alone_in_rev-vdW-DF2": {"copies_by_their_bonds": {"O to 3 Mo": 7, "O to 4 Mo": 5, "O to 2 Mo": 3}}, "known_errors": ["Against 9 binding energies of H, O and small molecules on Ru, Rh and Ir, derived from measurements, the mean absolute error was 0.33 eV (29% of the mean size) in rev-vdW-DF2, 0.49 (43%) in r²SCAN+rVV10, 0.33 (29%) in optB88-vdW and 0.29 (25%) in RPBE. In rev-vdW-DF2, all of them were too strong. RPBE's error is mostly that of NH₃ and two alkanes, which it binds too weakly or not at all. In rev-vdW-DF2, 7 differences between them of over 0.2 eV (0.61 on average) were 25% off, and 100% had the right sign. So rev-vdW-DF2 missed our pass mark (0.2 eV and 25%, with differences under 50% off and 85% right in sign). Trends between faces are barely tested. No measured case had a halogen, a precursor or a large ligand, or was on Mo or a compound.", "That check is of clean faces. Among spectators only two values were checked, water's binding among O on Ru and CO's barrier to burning among O on Rh (with 0.44 of a layer, against the measured 0.5), and the mean absolute error was 0.18 eV (20% of the mean size) in rev-vdW-DF2, 0.33 (37%) in r²SCAN+rVV10, 0.18 (21%) in optB88-vdW and 0.27 (30%) in RPBE. These are too few for a pass.", "A lower arrangement may exist. A fragment that is no step's reactant has seldom had such a start.", "Of 161 random states and tops on covered faces, a search twice as long from another seed found one lower by over 0.1 eV for 29 (18%), by 1.12 eV at most, and only a higher one for 25. It found one for 1 of the 2 that had none.", "In 14 random cases with no spin in the narrower cells, VASP's r²SCAN+rVV10 gave the saddles' heights over their two ends within 0.008 eV of this program's on average (1.0% of their mean size), and 0.04 eV at worst."], "search": "The learned potential PET-MAD relaxed 68 starts, and then 32 changes to the lowest. Some were set aside, as it bonded to a spectator (19 starts). Another learned potential relaxed the lowest again. DFT relaxed 6 of the proposed structures. The given state is from one that was taken from the path of a step.", "reaction": "BH3(g) → BH3*", "in_rev-vdW-DF2": {"bonded": "B to 2 Mo; H to 1 Mo", "bonded_on_the_clean_face": "B to 4 Mo; H to 1 Mo (×3)", "bonds_to_the_slab_Å": {"B1–Mo(s)": [2.28, 2.54], "H2–Mo(s)": [1.88]}, "own_bonds_Å": {"B1–H2": 1.32, "B1–H3": 1.2, "B1–H4": 1.2}, "bader_charge_e": -0.32, "bader_charges_e": {"B1": 1.24, "H2": -0.48, "H3": -0.54, "H4": -0.53}, "work_function_eV": {"the_layer_alone": 6.08, "with_it": 6.33}, "wavenumbers_cm-1": "155 184 344 383 464 723 927 1046 1393 1717 2480 2572", "to_the_nearest_spectators_Å": ["B1–O(l) 2.96", "B1–O(l) 2.99", "B1–O(l) 3.15"], "structure_Å": "B1 0.00 0.00 1.84; H2 -0.97 0.86 1.62; H3 1.04 0.58 2.05; H4 -0.39 -0.89 2.55; Mo(s) -1.01 0.32 -0.18; Mo(s) 0.94 -1.49 0.01; O(l) 0.41 1.91 -0.38; O(l) -2.46 -0.93 0.42; O(l) -0.51 -2.78 0.45"}, "run_times": ["a search for a fragment's layers with the learned potential PET-MAD (92 atoms): 1,956 s on 16 vCPUs (AMD EPYC).", "anneals by molecular dynamics, and relaxations with a learned potential, and not DFT (81 atoms): 141 s on one shared H100.", "relaxations with a learned potential, and not DFT, 2 runs (81 to 85 atoms): 2 s each on one shared H100.", "rev-vdW-DF2 relaxation of a slab in our DFT code, 11 runs (81 to 85 atoms): 38 to 232 s each on 16 vCPUs (AMD EPYC, Intel Xeon).", "rev-vdW-DF2 single point on a slab in our DFT code, with a search for lower electronic states, 5 runs (81 to 85 atoms): 23 to 520 s each on 16 vCPUs (AMD EPYC, Intel Xeon).", "a search for a fragment's poses with the learned potential PET-MAD (70 atoms): 90 s on 16 vCPUs (Intel Xeon).", "a search for a fragment's poses among spectators with the learned potential PET-MAD (85 atoms): 507 s on 16 vCPUs (Intel Xeon).", "r²SCAN+rVV10 single point on a slab in our DFT code, with a search for lower electronic states, 3 runs (81 to 85 atoms): 182 to 406 s each on 16 vCPUs (AMD EPYC, Intel Xeon).", "optB88-vdW single point on a slab in our DFT code, with a search for lower electronic states, 3 runs (81 to 85 atoms): 62 to 215 s each on 16 vCPUs (AMD EPYC, Intel Xeon).", "RPBE single point on a slab in our DFT code, with a search for lower electronic states, 3 runs (81 to 85 atoms): 53 to 166 s each on 16 vCPUs (AMD EPYC, Intel Xeon).", "rev-vdW-DF2 force constants of an adsorbate by finite differences in our DFT code (85 atoms): 1,001 s on 16 vCPUs (Intel Xeon)."]}